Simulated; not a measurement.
{"formula": "CePdIn5", "space_group": "P4/mmm", "property": "relaxed structure and formation energy", "method": {"name": "r²SCAN", "program": "dft", "known_error": "On alloys and other crystals with few anions or none in our tests, it missed measured formation enthalpies by 0.05 eV per atom and volumes by 1.5% on average. Its competing phases and elements may have used any of our builds. Put on one zero, their energies agreed within 0.13 meV per atom in nine of ten, but about one magnetic run in fifty ended in another state."}, "notes": ["A learned potential took the relaxation's first steps, and DFT finished it. No distortion of lower symmetry was looked for, except any that an order of spins or orbitals brings, so the crystal may be unstable against one.", "The hull is built from a list of measured and predicted phases of these elements, in the same method. Most of those were relaxed by a learned potential and then loosely by DFT, which in a few left the potential's cell as it was.", "In our tests the cohesive energies of 22 transition metals missed by 0.4 eV per atom on average, and a compound carries its elements' errors in proportion.", "The states at the Fermi level are averaged over about 0.1 eV.", "A label such as In1 counts that element's sites, in the structure's order.", "The formation energy is relative to fcc Ce, fcc Pd (ferromagnetic in r²SCAN, unlike the real metal; the moments lower that metal by about 10 meV per Pd atom) and tetragonal In.", "Our list of phases has no other structure of this formula, so none was compared.", "r²SCAN leaves the 4f electron of trivalent Ce at the Fermi level, which can make an insulator a metal. A partly filled 4f shell has several states in r²SCAN, and a calculation can end in one that is up to 0.1 eV per atom above the lowest.", "r²SCAN can give a metal moments that are too large, or that the real one lacks, and can choose the wrong order.", "The moment on Ce is the spin alone, without the orbital moment, which opposes the spin and is usually larger."], "caution": "Some of these results are doubtful; see the notes after them.", "structure": {"cell": {"a": 4.735, "c": 7.525}, "sites": [["Ce", "1a", 0, 0, 0], ["Pd", "1b", 0, 0, 0.5], ["In", "1c", 0.5, 0.5, 0], ["In", "4i", 0, 0.5, 0.3004]], "relaxed_in": "r²SCAN", "before_relaxation": {"source": "a calculated one from the Open Quantum Materials Database", "space_group": "P4/mmm", "cell": {"a": 4.788, "c": 7.621}, "sites": [["Ce", "1a", 0, 0, 0], ["Pd", "1b", 0, 0, 0.5], ["In", "1c", 0.5, 0.5, 0], ["In", "4i", 0, 0.5, 0.3019]]}}, "values": {"formation_energy_eV_per_atom": -0.55, "energy_above_hull_meV_per_atom": 0, "cohesive_energy_eV_per_atom": 3.42, "band_gap_eV": 0.0, "states_at_fermi_level_per_eV_per_atom": 0.54, "unenhanced_sommerfeld_coefficient_mJ_per_K2_per_mol_of_atoms": 1.27, "density_g_per_cm3": 8.08, "volume_Å3_per_atom": 24.11, "magnetic_order": "antiferromagnetic", "kind_of_order_is_decided_in_this_method": false, "net_moment_μB_per_formula_unit": 0.0, "dimensions_of_bonding": 3, "is_polar": false, "nearest_neighbours_Å": {"Pd–In": 2.8, "In–In": 3.0, "Ce–In": 3.27}, "neighbours": {"Ce": "12 In (8 at 3.27 and 4 at 3.35 Å)", "Pd": "8 In at 2.80 Å [cube]", "In1": "8 In at 3.27 Å and 4 Ce at 3.35 Å [cuboctahedron]", "In2": "2 Pd at 2.80 Å, 7 In (1 at 3.00, 2 at 3.27 and 4 at 3.35 Å) and 2 Ce at 3.27 Å"}, "shortest_distances_of_other_pairs_Å": {"Ce–Pd": 3.76}, "lowest_mixture_of_other_formulas": [{"formula": "Ce5Pd2In19", "space_group": "P4/mmm", "share_of_atoms": 0.743, "formation_energy_eV_per_atom": -0.558, "structure_is_from": "OQMD"}, {"formula": "Pd3In7", "space_group": "Im-3m", "share_of_atoms": 0.171, "formation_energy_eV_per_atom": -0.458, "structure_is_from": "the Materials Project"}, {"formula": "Pd2In3", "space_group": "P-3m1", "share_of_atoms": 0.086, "formation_energy_eV_per_atom": -0.556, "structure_is_from": "the Materials Project"}], "energy_above_that_mixture_meV_per_atom": -10}, "notes_on_the_results": {"notes": ["The relaxed crystal is itself among the listed phases, one from OQMD.", "The magnetic order is undecided, since the lowest states are too close to rank with confidence."]}, "run_times": {"relaxation_and_ground_state": ["The learned potential PET-MAD, first guess at the structure, which DFT may not use (7 atoms): 21 s on 4 vCPUs (AMD EPYC).", "r²SCAN single point, 9 runs: from 10 s (7 atoms, 75 k-points, spin-polarised) to 51 s (14 atoms, 128 k-points, spin-polarised, light settings) on 4 vCPUs (Intel Xeon), summing to 4.8 min.", "r²SCAN single point, 2 runs (14 atoms, spin-polarised): 13 s (128 k-points, light settings) and 15 s (256 k-points) on 16 vCPUs (Intel Xeon).", "r²SCAN relaxation (7 atoms, 256 k-points, spin-polarised, 4 steps): 15 s on 16 vCPUs (Intel Xeon).", "r²SCAN single point (14 atoms, 256 k-points, spin-polarised): 3.9 min on 16 vCPUs (Intel Xeon).", "r²SCAN single point with band energies (14 atoms, 256 k-points, bands at 88 k-points, spin-polarised): 37 s on 16 vCPUs (AMD EPYC).", "Together these used 1.7 vCPU-hours."]}}